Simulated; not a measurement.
{"formula": "SrCa2BiN", "space_group": "P4/mmm", "property": "point defect", "of": {"defect": "O on Bi's site"}, "method": {"name": "HSE06 supercell at one k-point, with the atoms held where r²SCAN+rVV10 left them after a search in PBEsol, and corrected for its size", "program": "VASP 6.6.1, with our DFT code for the band gap and the permittivities, our DFT code for the step to the valence-band top, and pydefect 0.10.1 for the correction", "known_error": "Twenty donors' levels were 0.13 eV from measured ones on average, but the eight deeper than 0.1 eV were 0.3 off and the worst 1.2. Any check of this hybrid's levels against measurement, here or in the notes, used r²SCAN's step from the supercell's highest filled level to the valence-band top. None was repeated with the hybrid's own step, which is used here. That step is calculated in our DFT code, and is taken to be the same in VASP."}, "notes": ["Charges from +1 to −1 were calculated, in a supercell of 50 atoms whose images lie 11.1 Å apart. There, at one mean-value k-point, away from Γ, VASP relaxed eleven defect structures with PBEsol, and then, with r²SCAN+rVV10, the best at each charge that the defect held. A relaxation stops, often at its first step in the second functional, once it is predicted to gain under 4 meV more in the first or 8 meV in the second, and that gain is counted. One that runs out of steps may have up to 50 meV left. The size correction (after Kumagai and Oba) uses a static permittivity of 24 to 31 by axis, from our DFT code's perturbation theory with r²SCAN. That functional gives this crystal a direct gap of only 0.51 eV, so the permittivity is a rough one, from a coarse k-mesh that avoids the points of high symmetry.", "The remaining notes are on the crystal's structure and ground state.", "The ground state's two gaps alone don't show whether spin–orbit coupling has inverted the bands.", "Without spin–orbit coupling, the gap in r²SCAN+rVV10 of a compound of Pb, Bi or Po can be far wider than the real one, as it is in PbTe and Bi₂Te₃.", "With spin–orbit coupling a gap in r²SCAN+rVV10 is usually too narrow, unless the bands are inverted, so it needn't be nearer the real one than the gap without."], "caution": "Some of these results are doubtful; see the notes after them.", "values": {"host_band_gap_eV": 0.83, "stable_charges": [1, 0], "transition_levels": [{"charges": "+1/0", "above_valence_band_eV": 0.36, "below_conduction_band_eV": 0.47}]}, "structure": {"cell": {"a": 4.905, "c": 5.155}, "sites": [["Sr", "1a", 0, 0, 0], ["Ca", "2e", 0, 0.5, 0.5], ["Bi", "1c", 0.5, 0.5, 0], ["N", "1b", 0, 0, 0.5]], "relaxed_in": "r²SCAN+rVV10", "starting_structure": "a calculated one from the Alexandria database"}, "ground_state": {"method": "r²SCAN+rVV10", "program": "our DFT code", "energy_above_hull_meV_per_atom": 20, "magnetic_order": "none"}, "notes_on_the_results": {"notes": ["VASP then ran HSE06 on three of the defect's structures and on the perfect cell, with the atoms held. Those are the states that were stable in r²SCAN or might become so, and the hybrid hasn't tested any other charge. The valence-band top is the perfect cell's highest level, moved by HSE06's own step from its k-point to the true top, and the gap of 0.8 eV is HSE06's by our DFT code. These values leave out spin–orbit coupling, which narrows the ground state's gap by 0.30 eV. The step from the perfect cell's highest filled level to the valence-band top is 0.47 eV, by two HSE06 runs in our DFT code on r²SCAN+rVV10's structures: the perfect supercell at its one k-point, and the crystal's own cell on a k-mesh. Having only one k-point shifts that level, usually downwards through the exact exchange, and counting the step from it cancels that error.", "As the Fermi level rises through the gap, the defect's charge goes from +1 to 0. (+1/0) lies 0.36 eV above the valence-band top and 0.47 eV below the conduction-band bottom. No negative state was found to be stable in the gap (though the crossing (0/−1) lies only 0.08 eV inside the conduction band).", "Counting from the valence-band top, the study from r²SCAN+rVV10's energies, in the same gap, has (+1/0) at 0.33 eV. That study's figures are by VASP.", "At a charge of +1, it has 4 Ca at 2.35 Å, where Bi had 4 Sr at 3.47 Å and 8 Ca at 3.56 Å (of which 4 Sr are now 3.94 Å away and 4 Ca are now 5.18 to 5.23 Å away), and lies 1.8 Å off the site. At a charge of 0, with one unpaired electron and 51% of the atoms' spin on one O and four Ca, it has 4 Ca at 2.32 Å, where Bi had 4 Sr at 3.47 Å and 8 Ca at 3.56 Å (of which 4 Sr are now 3.97 Å away and 4 Ca are now 5.23 to 5.26 Å away), and lies 2.0 Å off the site.", "At a charge of 0 it has moved so far that it is really an interstitial beside a vacancy. Only the nearest neighbours are listed, so longer bonds may be left out."]}, "run_times": {"this_property": ["Our DFT code, r²SCAN single point, 2 runs (5 atoms): 6 s (5×5×5 k-mesh) and 8 s (320 k-points) on 4 vCPUs (AMD EPYC).", "Our DFT code, r²SCAN single point with band energies, 2 runs (5 atoms, 192 k-points): 6 s (bands at 3 k-points) and 10 s (bands at 113 k-points) on 4 vCPUs (AMD EPYC).", "Our DFT code, HSE06 single point (5 atoms, 128 k-points): 16 s on 16 vCPUs (Intel Xeon).", "Our DFT code, r²SCAN single point with band energies (5 atoms, 216 k-points, bands at 4 k-points): 5 s on 4 vCPUs (Intel Xeon).", "Our DFT code, r²SCAN DFPT permittivity and Born charges with their ground state (5 atoms, 5×5×5 k-mesh): 3.0 min on 4 vCPUs (Intel Xeon).", "Our DFT code, r²SCAN DFPT Γ-point phonons with their ground state (5 atoms, 5×5×5 k-mesh): 9.0 min on 4 vCPUs (Intel Xeon).", "pydefect, finite-size charge corrections, 12 runs: 2 to 3 s each on 4 vCPUs (AMD EPYC), summing to 34 s.", "Our DFT code, HSE06 single point of the perfect supercell for the step to the valence-band top (50 atoms, 1 k-point): 81 s on 16 vCPUs (Intel Xeon).", "Our DFT code, HSE06 single point with band edges for the step to the valence-band top (5 atoms, 125 k-points): 34 s on 16 vCPUs (Intel Xeon).", "Its runs, timed or not, include those on the perfect crystal, and the semilocal search for the defect's structures."]}}